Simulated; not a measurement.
{"formula": "Pd3In", "space_group": "Pm-3m", "property": "surface energy and work function", "of": {"face": "(1 1 1)", "termination": "Pd3In, with Pd3In at 2.31 Å beneath it as cut"}, "method": {"name": "r²SCAN on a slab", "program": "dft", "known_error": "In our r²SCAN tests, work functions were 0.2 eV too low on average and up to 0.7 (37 faces of 16 crystals), and five elements' mean surface energies within 21% of measurement; compounds' are untested."}, "notes": ["The surface stress is rough: in our test on one face of a metal, it went from 0.8 to 1.9 N/m with the mesh and the thickness.", "The cut breaks 21.7 Pd–In (2.83 Å) and 21.7 Pd–Pd (2.83 Å) bonds per nm², for the two new faces together.", "The slab is bare and stoichiometric. A learned potential (PET-OMat) chose its cut and starting positions, from which r²SCAN relaxed it. A reconstruction may have been missed, and no other thickness was tried.", "The remaining notes are on the crystal's structure and ground state.", "A real form can lie above another if it is made at high pressure or temperature. DFT can also misrank two forms, as r²SCAN puts rutile above anatase, and hcp Co above bcc."], "caution": "The crystal's structure or ground state is in some doubt; see the notes after the results.", "values": {"surface_energy_J_per_m2": 1.22, "work_function_eV": 4.79, "tensile_surface_stress_averaged_over_directions_N_per_m": 1.8, "outer_atoms_move_out_from_slab_middle_A": {"Pd": -0.06, "In": 0.01}}, "structure": {"cell": {"a": 3.999}, "sites": [["Pd", "3c", 0, 0.5, 0.5], ["In", "1a", 0, 0, 0]], "relaxed_in": "r²SCAN", "starting_structure": "a calculated one from the Materials Project", "slab": {"atoms": 28, "thickness_A": 16.2, "surface_cell": {"a": 5.66, "b": 5.66, "gamma": 60.0}}}, "ground_state": {"method": "r²SCAN", "program": "dft", "energy_above_hull_meV_per_atom": 30, "magnetic_order": "none"}, "notes_on_the_results": {"notes": ["The remaining notes are on the crystal's structure and ground state.", "The crystal lies 30 meV per atom above another structure of this formula, one from the Materials Project in space group I4/mmm."]}, "run_times": {"this_property": ["The learned potential PET-OMat, first guess at the structure, which DFT may not use (4 atoms): 8 s on 4 vCPUs (AMD EPYC).", "The learned potential PET-OMat, screening and relaxations of candidate slabs, 3 runs (at most 112 atoms): from 27 s (1 face) to 62 s (8 faces) on 16 vCPUs (AMD EPYC), summing to 2.1 min.", "r²SCAN relaxation in a fixed cell, 4 runs (cell with vacuum, 4 steps): from 46 s (16 atoms, 100 k-points) to 6.0 min (48 atoms, 35 k-points) on 16 vCPUs, summing to 14 min.", "r²SCAN single point, 3 runs (cell with vacuum): from 16 s (28 atoms, 100 k-points) to 1.7 min (48 atoms, 70 k-points) on 16 vCPUs (AMD EPYC), summing to 2.8 min.", "r²SCAN single point, 5 runs: from 18 s (4 atoms, 3,332 k-points) to 2.9 min (16 atoms, 196 k-points, cell with vacuum) on 4 vCPUs (Intel Xeon), summing to 7.6 min.", "Together these used 5.5 vCPU-hours.", "These runs were for 4 cuts of its faces together."]}}